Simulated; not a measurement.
{"formula": "C14H18N2OS", "space_group": "P-1", "property": "band gap", "method": {"name": "HSE06, without phonons or spin–orbit coupling, but for the values that name the coupling", "program": "dft", "known_error": "In our tests on crystals of molecules or rare-gas atoms, HSE06's gap was 2 to 4.6 eV narrower than our G₀W₀'s and 3.8 narrower than one measured band gap, though 0.3 above one edge of absorption."}, "notes": ["HSE06's band edges were sought on its k-mesh, at points where the ground state's bands lie at or near their edges, and where its own levels pointed to a narrower gap. So a place that symmetry doesn't fix is usually taken from those bands, and is only rough.", "Coordinates of k are in the reciprocal axes of the conventional cell."], "values": {"band_gap_eV": 4.24, "gap_type": "indirect", "valence_top_at": "zone-boundary point k = (0, 0.5, 0.5)", "conduction_bottom_at": "Γ", "least_direct_gap_eV": 4.34, "least_direct_gap_at": "near k = (0.05, 0.25, 0.17)", "band_gap_with_spin_orbit_eV": 4.24}, "structure": {"cell": {"a": 8.613, "b": 9.254, "c": 10.414, "alpha": 65.94, "beta": 78.52, "gamma": 64.09}, "sites": [["C", "2i", 0.0363, 0.4644, 0.3127], ["C", "2i", 0.0367, 0.9353, 0.7046], ["C", "2i", 0.0971, 0.2907, 0.4269], ["C", "2i", 0.1065, 0.7095, 0.1646], ["C", "2i", 0.1236, 0.4538, 0.7366], ["C", "2i", 0.1898, 0.2774, 0.8473], ["C", "2i", 0.2336, 0.2832, 0.9803], ["C", "2i", 0.3208, 0.7694, 0.6443], ["C", "2i", 0.3353, 0.4424, 0.2922], ["C", "2i", 0.352, 0.1548, 0.7948], ["C", "2i", 0.3808, 0.7287, 0.7748], ["C", "2i", 0.3962, 0.4048, 0.4208], ["C", "2i", 0.4324, 0.7012, 0.5469], ["C", "2i", 0.4468, 0.3766, 0.195], ["H", "2i", -0.0041, 0.2422, 0.4547], ["H", "2i", 0.0282, 0.8282, 0.7994], ["H", "2i", 0.0871, 0.9886, 0.3462], ["H", "2i", 0.089, 0.0847, 0.9505], ["H", "2i", 0.0746, 0.0162, 0.7335], ["H", "2i", 0.1221, 0.3709, 0.0205], ["H", "2i", 0.1286, 0.298, 0.5202], ["H", "2i", 0.2125, 0.5175, 0.6954], ["H", "2i", 0.2135, 0.1982, 0.3954], ["H", "2i", 0.2769, 0.1547, 0.0627], ["H", "2i", 0.3385, 0.3274, 0.9545], ["H", "2i", 0.2972, 0.7781, 0.853], ["H", "2i", 0.3087, 0.4578, 0.4958], ["H", "2i", 0.3272, 0.1475, 0.6994], ["H", "2i", 0.3829, 0.7323, 0.4468], ["H", "2i", 0.3952, 0.0251, 0.8754], ["H", "2i", 0.3993, 0.4094, 0.0938], ["H", "2i", 0.4558, 0.1999, 0.7729], ["O", "2i", 0.1558, 0.873, 0.6038], ["N", "2i", 0.0547, 0.2095, 0.8807], ["N", "2i", 0.156, 0.544, 0.2601], ["S", "2i", 0.2444, 0.8105, 0.1092]], "relaxed_in": "r²SCAN+rVV10", "starting_structure": "a measured one from the Crystallography Open Database"}, "ground_state": {"method": "r²SCAN+rVV10", "program": "dft", "energy_above_hull_meV_per_atom": 169, "band_gap_eV": 3.42, "magnetic_order": "none"}, "notes_on_the_results": {"notes": ["Spin–orbit coupling doesn't change the gap in r²SCAN on this structure, and so is taken not to change HSE06's.", "The remaining notes are on the crystal's structure and ground state.", "Its volume ends 5% smaller than in the measured structure from which it began. The calculation leaves out thermal and zero-point expansion."]}, "run_times": {"this_property": ["HSE06 single point with band energies (72 atoms, 8 k-points, bands at 5 k-points): 35 s on 32 vCPUs (Intel Xeon).", "r²SCAN single point, 2 runs (72 atoms): 11 s (18 k-points) and 23 s (60 k-points) on 16 vCPUs (Intel Xeon).", "r²SCAN single point with band energies, 3 runs (72 atoms, 18 k-points): from 19 s (bands at 30 k-points) to 51 s (bands at 97 k-points) on 16 vCPUs (Intel Xeon), summing to 96 s.", "r²SCAN+SOC single point with band energies (72 atoms, 18 k-points, with a search for the band edges over many further k-points): 54 s on 16 vCPUs (Intel Xeon).", "Together these used 68 vCPU-minutes.", "Of these, the runs added for a study of the band edges with spin–orbit coupling (methods run: r²SCAN, r²SCAN+SOC) used 49 vCPU-minutes.", "A calculation may also rest on runs that weren't added for it."]}}